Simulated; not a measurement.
{"formula": "RbKReH9", "space_group": "Pnma", "property": "relaxed structure and formation energy", "method": {"name": "r²SCAN", "program": "dft", "known_error": "On compounds other than oxides and halides in our tests, it missed measured formation enthalpies by 0.06 eV per atom and volumes by 1.6% on average. Its competing phases and elements may have used any of our builds. Put on one zero, their energies agreed within 0.13 meV per atom in nine of ten, but about one magnetic run in fifty ended in another state."}, "notes": ["A learned potential took the relaxation's first steps, and DFT finished it. No distortion of lower symmetry was looked for, except any that an order of spins or orbitals brings, so the crystal may be unstable against one.", "The values with spin–orbit coupling rest on a further run, with no atom moved. All the others leave it out.", "The hull is built from a list of measured and predicted phases of these elements, in the same method. Most of those were relaxed by a learned potential and then loosely by DFT, which in a few left the potential's cell as it was.", "In our tests the cohesive energies of 22 transition metals missed by 0.4 eV per atom on average, and a compound carries its elements' errors in proportion.", "The formation energy leaves out zero-point energy, which matters with so much hydrogen.", "A label such as H1 counts that element's sites, in the structure's order.", "The formation energy is relative to bcc Rb, bcc K, hcp Re and H₂ molecules.", "Our list of phases has no other structure of this formula, so none was compared.", "The gap in r²SCAN is typically 20 to 30% too narrow, by our tests."], "values": {"formation_energy_eV_per_atom": -0.314, "energy_above_hull_meV_per_atom": 10, "cohesive_energy_eV_per_atom": 2.83, "band_gap_eV": 5.55, "gap_is_direct": false, "least_direct_gap_eV": 5.57, "density_g_per_cm3": 3.4, "volume_Å3_per_atom": 13.01, "magnetic_order": "none", "formation_energy_with_spin_orbit_eV_per_atom": -0.306, "band_gap_with_spin_orbit_eV": 5.46, "least_direct_gap_with_spin_orbit_eV": 5.47, "dimensions_of_bonding": 3, "is_polar": false, "nearest_neighbours_Å": {"Re–H": 1.67, "Rb–H": 2.76, "K–H": 2.8}, "neighbours": {"Rb": "12 H at 2.76 to 3.14 Å", "K": "15 H at 2.80 to 3.31 Å", "Re": "9 H at 1.67 to 1.70 Å", "H1": "1 Re at 1.67 Å and 2 K at 3.02 Å", "H2": "1 Re at 1.68 Å, 3 Rb (2 at 2.98 and 1 at 3.14 Å) and 1 K at 3.15 Å", "H3": "1 Re at 1.67 Å, 1 Rb at 2.93 Å and 2 K at 3.25 Å", "H4": "1 Re at 1.70 Å, 2 Rb at 2.76 and 2.87 Å and 1 K at 3.16 Å", "H5": "1 Re at 1.70 Å, 1 Rb at 2.85 Å and 2 K at 2.87 and 2.88 Å", "H6": "1 Re at 1.69 Å, 2 K at 2.80 and 3.31 Å and 1 Rb at 2.82 Å"}, "shortest_distances_of_other_pairs_Å": {"Rb–Re": 3.69, "K–Re": 3.82}, "lowest_mixture_of_other_formulas": [{"formula": "K2ReH9", "space_group": "P-62m", "share_of_atoms": 0.5, "formation_energy_eV_per_atom": -0.326, "structure_is_from": "the Materials Project"}, {"formula": "Rb2ReH9", "space_group": "P-62m", "share_of_atoms": 0.5, "formation_energy_eV_per_atom": -0.321, "structure_is_by_analogy": true}], "energy_above_that_mixture_meV_per_atom": 10}, "structure": {"cell": {"a": 9.423, "b": 5.678, "c": 11.677}, "sites": [["Rb", "4c", 0.1355, 0.25, 0.0706], ["K", "4c", 0.0422, 0.25, 0.6608], ["Re", "4c", 0.2396, 0.25, 0.3751], ["H", "4c", 0.0644, 0.25, 0.3546], ["H", "4c", 0.3154, 0.25, 0.5054], ["H", "4c", 0.3417, 0.25, 0.2584], ["H", "8d", 0.1341, 0.537, 0.8803], ["H", "8d", 0.1605, 0.0411, 0.4583], ["H", "8d", 0.1904, 0.0336, 0.2834]], "relaxed_in": "r²SCAN", "before_relaxation": {"source": "a guess, made by putting other elements into another crystal's structure, and relaxing or resizing it with learned potentials", "space_group": "Pnma", "cell": {"a": 9.339, "b": 5.627, "c": 11.581}, "sites": [["Rb", "4c", 0.133, 0.25, 0.0658], ["K", "4c", 0.0465, 0.25, 0.6623], ["Re", "4c", 0.2378, 0.25, 0.3708], ["H", "4c", 0.0594, 0.25, 0.3603], ["H", "4c", 0.3195, 0.25, 0.5009], ["H", "4c", 0.3366, 0.25, 0.2512], ["H", "8d", 0.1339, 0.5358, 0.872], ["H", "8d", 0.1629, 0.0376, 0.4567], ["H", "8d", 0.1809, 0.0367, 0.2781]]}}, "notes_on_the_results": {"notes": ["The relaxed crystal is itself among the listed phases, one built by analogy with a form of KNaReH₉.", "No moments survive from a start with parallel spins.", "The band gap is indirect, from the zone-boundary point k = (0, 0.5, 0) to a point near k = (0.39, 0, 0). The least direct gap lies at a point near k = (0, 0.3, 0). Here k is in the reciprocal axes of the conventional cell."]}, "run_times": {"relaxation_and_ground_state": ["The learned potential PET-MAD, first guess at the structure, which DFT may not use (48 atoms): 22 s on 4 vCPUs (AMD EPYC).", "r²SCAN single point, 2 runs (48 atoms): 8 s (60 k-points) and 9 s (16 k-points, spin-polarised) on 16 vCPUs (AMD EPYC).", "r²SCAN single point (48 atoms, 12 k-points): 30 s on 4 vCPUs (Intel Xeon).", "r²SCAN relaxation (48 atoms, 16 k-points, 6 steps): 14 s on 16 vCPUs (AMD EPYC).", "r²SCAN single point with band energies, 3 runs (48 atoms, 16 k-points): from 9 s (bands at 33 k-points) to 13 s (bands at 55 k-points) on 16 vCPUs, summing to 33 s.", "r²SCAN+SOC single point with band energies (48 atoms, 12 k-points, bands at 17 k-points): 19 s on 16 vCPUs (AMD EPYC).", "Together these used 26 vCPU-minutes."]}}